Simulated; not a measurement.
{"formula": "Gd2O2(SeO4)", "space_group": "I-42m", "property": "refractive index and optical absorption", "method": {"name": "r²SCAN by independent particles, moved to HSE06's gap, without excitons, local fields, phonons or spin–orbit coupling", "program": "dft", "known_error": "We have no test on magnets, and in our tests on 54 other crystals with direct gaps over 1.2 eV, it missed the refractive index measured below the gap by 3% on average."}, "notes": ["In a magnet one shift for all transitions is crude, and those within an ion's own shell, which colour many such crystals, are missing. r²SCAN misplaces the f levels of Gd, so the transitions from or to them are unreliable.", "The remaining notes are on the crystal's structure and ground state.", "The gap in r²SCAN is typically 20 to 30% too narrow, by our tests.", "r²SCAN can choose the wrong magnetic order, or give one to a crystal that really has none."], "caution": "The crystal's structure or ground state is in some doubt; see the notes after the results.", "values": {"refractive_index_at_long_wavelengths": 1.88, "electronic_permittivity": 3.55, "refractive_index_at_589_nm": 1.91, "refractive_index_at_589_nm_by_polarisation": {"across c": 1.92, "along c": 1.9}, "birefringence_at_long_wavelengths": 0.02, "birefringence_at_589_nm": 0.022, "abbe_number": 46, "onset_of_direct_absorption_at_1_per_μm_eV": 5.78, "onset_above_band_gap_eV": 0.22, "onset_of_direct_absorption_at_10_per_μm_eV": 6.27, "direct_absorption_at_589_nm_per_μm": 0, "efficiency_of_an_ideal_solar_cell_0.5_μm_thick_by_direct_absorption_percent": 0.0}, "structure": {"cell": {"a": 4.084, "c": 15.123}, "sites": [["Gd", "4e", 0, 0, 0.3208], ["Se", "2a", 0, 0, 0], ["O", "4d", 0, 0.5, 0.25], ["O", "8i", 0.2242, 0.2242, 0.066]], "relaxed_in": "r²SCAN", "starting_structure": "a calculated one, made by putting other elements into a structure from the Materials Project or the Crystallography Open Database and relaxing it with the learned potential PET-OMat"}, "ground_state": {"method": "r²SCAN", "program": "dft", "energy_above_hull_meV_per_atom": 71, "magnetic_order": "antiferromagnetic"}, "notes_on_the_results": {"notes": ["Every transition is moved up by 1.21 eV, which makes the least direct gap 5.76 eV, as in HSE06. The band gap in HSE06 is 5.56 eV, and without phonons nothing is absorbed between the two.", "The transition across r²SCAN's least direct gap, at Γ, is allowed: its Kane energy 2|p|²/m is 1.86 eV, as a mean over polarisations (2.8 across c and 0.00 along c). That is summed over the 2 transitions within about 0.03 eV of the lowest.", "Some polarisation reaches 1 per μm at 5.77 eV, and at 6.07 eV all of them do, a spread of 0.31 eV. By axis, it is first reached at 5.77 eV across c and 6.07 eV along c.", "Up to 13 eV, the mean ε₂, smoothed by 0.1 eV, has peaks of 4.7 at 9.2 eV, 5.1 at 10.0 eV and 5.8 at 11.9 eV.", "The onsets share the error of HSE06's gap. In our tests on crystals other than halides to which it gave 4 to 6 eV, HSE06 missed 14 measured band gaps by 0.4 eV on average, nearly always too narrow, and 28 edges of absorption by as much, either way.", "The remaining notes are on the crystal's structure and ground state.", "The crystal lies 71 meV per atom above another structure of this formula, one built by analogy with a form of La₂SO₆, in space group C2/c."]}, "run_times": {"this_property": ["HSE06 single point with band energies (9 atoms, 75 k-points, bands at 6 k-points, spin-polarised): 33 s on 16 vCPUs (Intel Xeon).", "r²SCAN single point with independent-particle optics (9 atoms, 400 k-points, 200-point k-mesh for the optics, 96 bands, k·p interpolation between the k-points, spin-polarised): 2.1 min on 4 vCPUs (AMD EPYC).", "r²SCAN single point with independent-particle optics (9 atoms, 400 k-points, 1 k-point for the optics, 42 empty bands, spin-polarised): 2.5 min on 4 vCPUs (AMD EPYC).", "Together these used 27 vCPU-minutes."]}}